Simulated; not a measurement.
{"formula": "Tl3Pb2SbS6", "space_group": "C2/m", "property": "electric field gradients and quadrupole couplings", "method": {"name": "r²SCAN+rVV10", "program": "dft", "known_error": "In our tests on 74 crystals, 83 quadrupole couplings of various elements lay typically 10% from the measured ones, and within 25% four times in five, though small ones can be far off."}, "notes": ["The gradients are for atoms at rest. Vzz is the tensor's principal value of largest size. A coupling is the size of eQVzz/h, for the isotope's tabulated quadrupole moment Q (Stone, IAEA, INDC(NDS)-0833, 2021). A site's number counts its element's sites in the structure's order.", "Spin–orbit coupling is left out, which can move the gradients at and beside Tl, Pb and Sb. In our tests it moved some heavy elements' by next to nothing, and Bi's in Bi₂Se₃ by over half.", "We haven't compared a gradient at Tl1, Tl2 and Pb with measurement, so the known error doesn't cover it.", "The remaining notes are on the crystal's structure and ground state.", "Without spin–orbit coupling, the gap in r²SCAN+rVV10 of a compound of Pb, Bi or Po can be far wider than the real one, as it is in PbTe and Bi₂Te₃."], "caution": "Some of these results are doubtful; see the notes after them.", "structure": {"cell": {"a": 7.259, "b": 12.113, "c": 7.503, "beta": 107.32}, "sites": [["Tl", "2a", 0, 0, 0], ["Tl", "4g", 0, 0.322, 0], ["Pb", "4h", 0, 0.1646, 0.5], ["Sb", "2d", 0, 0.5, 0.5], ["S", "4i", 0.2894, 0, 0.7289], ["S", "8j", 0.211, 0.354, 0.7026]], "relaxed_in": "r²SCAN+rVV10", "starting_structure": "a calculated one from the Alexandria database"}, "values": {"sites": {"Tl1": {"Vzz_1e21_V_per_m2": -15.3, "asymmetry": 0.82}, "Tl2": {"Vzz_1e21_V_per_m2": 8.43, "asymmetry": 0.73}, "Pb": {"Vzz_1e21_V_per_m2": 6.63, "asymmetry": 0.4}, "Sb": {"Vzz_1e21_V_per_m2": 5.83, "asymmetry": 0.19, "Vzz_axis": "towards a neighbouring S", "isotope": "121Sb", "quadrupole_coupling_size_MHz": 76.5, "highest_NQR_line_MHz": 22.8}, "S1": {"Vzz_1e21_V_per_m2": 9.99, "asymmetry": 0.08, "isotope": "33S", "quadrupole_coupling_size_MHz": 16.8, "highest_NQR_line_MHz": 8.39}, "S2": {"Vzz_1e21_V_per_m2": 11.5, "asymmetry": 0.02, "isotope": "33S", "quadrupole_coupling_size_MHz": 19.3, "highest_NQR_line_MHz": 9.66}}}, "ground_state": {"method": "r²SCAN+rVV10", "program": "dft", "energy_above_hull_meV_per_atom": 32, "magnetic_order": "none"}, "notes_on_the_results": {"notes": ["By Löwdin's projections, Sb's p orbital along the axis of Vzz holds 0.81 electrons, and the two across it 0.81 each on average. These counts move charge from anions to cations, so they compare only between sites with like neighbours, and to about 0.03 electron. In our tests an imbalance of under 0.2 electron followed the gradient poorly.", "Where the asymmetry is near 1, Vzz's sign and axis say little."]}, "run_times": {"this_property": ["r²SCAN+rVV10 single point with electric field gradients (12 atoms, 135 k-points): 16 s on 16 vCPUs (Intel Xeon).", "r²SCAN+rVV10 single point (12 atoms, 135 k-points): 11 s on 16 vCPUs (Intel Xeon).", "Together these used 7.2 vCPU-minutes."]}}